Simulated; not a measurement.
{"formula": "Ba2Sn", "space_group": "Pnma", "property": "dielectric response", "method": {"name": "r²SCAN perturbation theory, at 0 K", "program": "dft", "known_error": "In our tests against measurements, in r²SCAN, electronic permittivities were typically 5% off (81 crystals)."}, "notes": ["The remaining notes are on the crystal's structure and ground state.", "The ground state's two gaps alone don't show whether spin–orbit coupling has inverted the bands."], "caution": "Some of these results are doubtful; see the notes after them.", "values": {"static_permittivity": null, "electronic_permittivity": null, "ionic_permittivity": null, "refractive_index": null, "principal_refractive_indices": null, "birefringence": null, "reflectance_below_the_gap": null, "electronic_polarisability_Å3_per_formula_unit": null, "static_permittivity_tensor": null, "electronic_permittivity_tensor": null, "born_charges_e": null, "infrared_active_frequencies_cm-1": null, "permittivity_that_each_adds": null, "other_optical_frequencies_cm-1": null, "highest_polar_longitudinal_frequency_cm-1": null}, "structure": {"cell": {"a": 8.816, "b": 5.672, "c": 10.656}, "sites": [["Ba", "4c", 0.0202, 0.25, 0.178], ["Ba", "4c", 0.1533, 0.25, 0.5795], ["Sn", "4c", 0.2491, 0.25, 0.8975]], "relaxed_in": "r²SCAN", "starting_structure": "a calculated one from the Materials Project"}, "ground_state": {"method": "r²SCAN", "program": "dft", "energy_above_hull_meV_per_atom": 0, "magnetic_order": "none"}, "notes_on_the_results": {"notes": ["The k-mesh may be coarse for the vibrations. It wasn't refined further, since a small error in their forces would change the static permittivity by under 4%.", "The numbers that follow are only as calculated, and are too unsure to count as results. In r²SCAN the least direct gap is only 0.25 eV, which is too small for us to rely on the response to a field.", "Electronic permittivity ε∞, with the ions held: 16.54 along a, 16.84 along b and 15.50 along c, with a mean of 16.29. Well below the gap and above the vibrations, the mean gives a refractive index of 4.036, and the birefringence is 0.167. The least direct gap is only 0.25 eV in r²SCAN, whose gaps are usually too narrow, so the electronic permittivity and the figures that follow from it may be too large. In our tests r²SCAN's ε∞ was 7% above measurement in GaAs, but 29% in Cu₂O, whose band edge has d states.", "Born charges in e, as means over directions: Ba1 +2.47 (principal values +2.22, +2.35 and +2.82), Ba2 +1.73 (principal values +1.58, +1.65 and +1.96), Sn −4.20.", "Static permittivity, with the ions free and the cell held: 30.4 along a, 33.1 along b and 25.0 along c, with a mean of 29.5. Of the 13.2 that the ions add to the mean permittivity, 3.99 comes from the vibration at 63 cm⁻¹ (kinetic energy 73% Ba and 27% Sn), 1.87 from that at 82 cm⁻¹ (55% Ba and 45% Sn) and 1.42 from that at 98 cm⁻¹ (57% Ba and 43% Sn). The lowest vibration that adds 0.1 or more is at 42 cm⁻¹ (77% Ba and 23% Sn), and adds 0.58. The polar vibrations' mean frequency, weighted by what each adds and taken over inverse squares, is 68 cm⁻¹.", "Optical vibrations at Γ, without the longitudinal shift, run from 34 to 110 cm⁻¹, and number 33. The lowest optical vibration's kinetic energy is 68% Ba and 32% Sn, and the highest one's 57% Sn and 43% Ba. With the field that a long polar wave brings, the highest frequency in any direction is 123 cm⁻¹, and that vibration's kinetic energy is 65% Sn and 35% Ba.", "Spin–orbit coupling may invert the bands, and these values, which leave it out, could then be far off.", "The remaining notes are on the crystal's structure and ground state.", "In r²SCAN, a gap as narrow as this crystal's is often half the real one, or less."]}, "run_times": {"this_property": ["r²SCAN DFPT Γ-point phonons, permittivity and Born charges with their ground state (12 atoms, 90 k-points, further k-points of its own for the field's response): 3.0 min on 16 vCPUs (AMD EPYC)."]}}